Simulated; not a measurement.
{"formula": "SnSiSe3", "space_group": "P2_1/c", "property": "point defect", "of": {"defect": "Si on Se's site", "site": ["Se", "4e", 0.5102, 0.7237, 0.8065]}, "method": {"name": "r²SCAN+rVV10 supercell at one k-point, searched from several starting structures in PBEsol, corrected for its size, and set against HSE06's band edges", "program": "VASP 6.6.1, with our DFT code for the band edges and the permittivity, and pydefect 0.10.1 for the correction", "known_error": "This sort of defect wasn't checked systematically, but donors' levels deeper than 0.1 eV were 0.4 eV from measured ones on average, and anion vacancies' 0.6 eV, and localised holes were up to 0.8 eV too deep; formation energies were 0.5 eV off for Schottky and Frenkel pairs, nearly all in halides, and a like calculation of neutral oxygen vacancies was 0.8 eV off."}, "notes": ["Charges from +2 to −2 were calculated, in a supercell of 60 atoms whose images lie 10.9 Å apart. There, at one mean-value k-point, away from Γ, VASP relaxed 20 defect structures with PBEsol, and then, with r²SCAN+rVV10, the best at each charge that the defect held. A relaxation stops, often at its first step in the second functional, once it is predicted to gain under 4 meV more in the first or 8 meV in the second, and that gain is counted. One that runs out of steps may have up to 50 meV left. The size correction (after Kumagai and Oba) uses a static permittivity of 9 to 29 by axis. Of three sites it is on the one that is lowest at a charge of −2, by 0.21 and 0.66 eV in PBEsol. Its other charges were started only there, and on another site its levels may differ.", "The remaining notes are on the crystal's structure and ground state.", "The gap in r²SCAN+rVV10 is typically 20 to 30% too narrow, by our tests."], "caution": "Some of these results are doubtful; see the notes after them.", "values": {"host_band_gap_eV": 2.21, "stable_charges": [1, 0, -1, -2], "further_charges_may_be_stable": true, "transition_levels": [{"charges": "+1/0", "above_valence_band_eV": 0.27, "below_conduction_band_eV": 1.94}, {"charges": "0/-1", "above_valence_band_eV": 0.88, "below_conduction_band_eV": 1.33}, {"charges": "-1/-2", "above_valence_band_eV": 1.01, "below_conduction_band_eV": 1.2}], "formation_energy_with_fermi_level_at_valence_band_top_eV": {"+1": 1.77, "0": 2.04, "-1": 2.92, "-2": 3.93}, "formation_energy_with_fermi_level_in_mid_gap_eV": 1.72, "growth_for_these_energies": {"favours_the_defect": "most", "chemical_potentials_from_elements_at_0_K_eV": {"Si": 0.0, "Se": -0.76}, "in_equilibrium_with": ["the phases into which the crystal would decompose, in its place", "elemental Si", "solid SiSe₂ (structure by analogy)"]}, "opposite_growth": {"chemical_potentials_from_elements_at_0_K_eV": {"Si": -0.77, "Se": -0.37}, "in_equilibrium_with": ["the phases into which the crystal would decompose, in its place", "solid SiSe₂ (structure by analogy)", "solid SnSe from the Materials Project", "solid SnSe₂ from the Materials Project"], "adds_to_formation_energy_eV": 1.15}, "unpaired_electrons": {"+1": 1, "0": 0, "-1": 1, "-2": 0}}, "structure": {"cell": {"a": 7.502, "b": 10.893, "c": 7.007, "beta": 105.83}, "sites": [["Sn", "4e", 0.1307, 0.0617, 0.2821], ["Si", "4e", 0.3125, 0.7151, 0.4887], ["Se", "4e", 0.0481, 0.6756, 0.9072], ["Se", "4e", 0.23, 0.5156, 0.4224], ["Se", "4e", 0.5102, 0.7237, 0.8065]], "relaxed_in": "r²SCAN+rVV10", "starting_structure": "a calculated one from the Alexandria database"}, "ground_state": {"method": "r²SCAN+rVV10", "program": "our DFT code", "energy_above_hull_meV_per_atom": 10, "magnetic_order": "none"}, "notes_on_the_results": {"notes": ["Aligned by the mean electrostatic potential, HSE06's valence-band top lies 0.17 eV below r²SCAN+rVV10's, and its conduction-band bottom 0.19 eV above r²SCAN+rVV10's, whose gap is 1.84 eV with the supercell's settings. These values leave out spin–orbit coupling, which narrows the ground state's gap by 0.04 eV. Unless it is said below, a deep level stays put while those edges move, so its depth changes by that edge's shift.", "At the level (−1/−2) the hole is localised on and around one Si (one with 2 Si neighbours), though it is at the point of spreading. Its energy is taken from the orbital that it empties, in the distorted cell with that orbital filled, since r²SCAN would spread it out, and moves with the valence-band top from r²SCAN to HSE06. In our tests holes that spread this far over their neighbours came out 0.2 to 0.3 eV too deep in a cell of the usual size.", "At a charge of −2, it has 2 Si at 2.33 Å and 2 Sn at 2.89 to 2.97 Å, where Se had 2 Si at 2.31 Å, and one Sn atom has moved 1.4 Å towards the defect's site. At a charge of 0, it has 2 Si at 2.28 to 2.36 Å and 1 Se at 2.52 Å, where Se had 2 Si at 2.31 Å, and lies 0.9 Å off the site. At a charge of +1, with one unpaired electron and 40% of the atoms' spin on one Si and one Sn, it has 2 Si at 2.29 to 2.37 Å and 1 Se at 2.45 Å, where Se had 2 Si at 2.31 Å, and lies 1.0 Å off the site. At a charge of +2, it has 2 Si at 2.32 to 2.39 Å, 1 Se at 2.41 Å and 1 Sn at 3.10 Å, where Se had 2 Si at 2.31 Å, and lies 1.0 Å off the site. At a charge of −1 the defect has the localised hole. 33% of its orbital is on one Si, with 20% in all on two Sn nearby. The Si's 2 bonds to Si, of 2.33 Å, hardly change. The Si moves 0.32 Å relative to those neighbours. Farther out, one Sn at 2.89 Å moves most, by 1.38 Å outwards.", "These energies put the crystal 10 meV per atom above its competing phases of other formulas, which is within the functional's error, so it is taken as level with them, which narrows the chemical potentials' range or fixes them.", "The following capture's numbers are only for information, and aren't settled, since the carrier is loosely trapped, and in GaN such a one's emission came out 0.8 eV too low. At a charge of −1 the defect can capture an electron from the conduction-band bottom, which frees 1.20 eV. The atoms then move, by 16.3 amu^½ Å in mass-weighted distance, and give 0.57 eV to phonons, so the emission peaks at 0.63 eV. Of that relaxation, 0.14 eV is the correction for the cell's size, mostly for the ions' polarisation beyond it. The motion and its forces are only those within the cell. By the forces that set off that motion, the phonons' mean energy is 20 meV, and so the Huang–Rhys factor is 29. That makes the band 0.25 eV wide at half its height in the cold, and 0.41 eV at 300 K. The two states' parabolas cross 0.18 eV up, which is the classical barrier to capture without light. Any error in HSE06's gap passes into these energies.", "The energy at a charge of +2 turns on whether one of its orbitals shifts with a band edge from r²SCAN to HSE06, so neither that nor its levels are settled. Whether a charge more positive than +1 is stable isn't known, since that turns on an energy that this method can't give.", "These numbers aren't settled, and are only for information. With the Fermi level at the valence-band top, the formation energy came out at 1.72 eV at a charge of +2. Counted from the valence-band top, the runs put the level (+2/+1) at 0.05 eV.", "With the Fermi level less than 0.24 eV below the conduction-band bottom its energy is below zero, so it would form until it had pushed the Fermi level back.", "The charge −1 is stable by only 0.06 eV, which is within this method's error, so it may not be stable at all. Only the nearest neighbours are listed, so longer bonds may be left out."]}, "run_times": {"this_property": ["Our DFT code, r²SCAN single point (20 atoms, 20 k-points): 14 s on 4 vCPUs (AMD EPYC).", "Our DFT code, r²SCAN single point (20 atoms, 90 k-points): 15 s on 16 vCPUs (AMD EPYC).", "Our DFT code, r²SCAN single point with band energies, 6 runs (20 atoms): from 10 s (20 k-points, bands at 15 k-points) to 21 s (20 k-points, bands at 62 k-points) on 16 vCPUs, summing to 86 s.", "Our DFT code, r²SCAN single point with band energies (20 atoms, 20 k-points, bands at 4 k-points): 18 s on 4 vCPUs (AMD EPYC).", "Our DFT code, HSE06 single point with band energies (20 atoms, 20 k-points, bands at 4 k-points): 3.2 min on 32 vCPUs (Intel Xeon).", "Our DFT code, r²SCAN DFPT Γ-point phonons, permittivity and Born charges with their ground state (20 atoms, 36 k-points, further k-points of its own for the field's response): 4.3 min on 16 vCPUs (Intel Xeon).", "pydefect, finite-size charge corrections, 29 runs: 2 to 5 s each on 4 vCPUs, summing to 77 s.", "Its runs, timed or not, include those on the perfect crystal, and any on an element, but not those behind its hull of competing phases."]}}